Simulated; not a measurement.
{"material": "LaGaO₃/SrGeO₃ on SrGeO₃(001)", "family": "junctions of perovskite oxides", "design": {"substrate": "SrGeO3", "face": "001", "first": "LaGaO3", "second": "SrGeO3"}, "junction": "LaGaO₃/SrGeO₃ on SrGeO₃(001)", "structure": "perovskite", "substrate": "SrGeO₃", "face": "(001)", "method": {"program": "dft", "version": "0.2.0 for most permittivities and relaxations of superlattices", "settings": "PAW at 520 eV. Each layer is relaxed in r²SCAN as a strained bulk crystal. Its band edges are those of a dielectric-dependent hybrid, which is PBE0 with its share of exact exchange set once to the inverse of the layer's electronic permittivity in r²SCAN. r²SCAN adds the shifts from a finer k-mesh and from spin–orbit coupling. The potentials at the atoms of an r²SCAN superlattice line up the two layers, whose middles are held while the interfaces relax, and the barriers are the mean of its two interfaces'."}, "check_against_measurements": {"summary": "The barrier for holes was compared with five measured junctions (Schafranek et al., 2011; Treske et al., 2015; Baniecki et al., 2017; Kim et al., 2019; Hoffmann et al., 2026), which are too few for a verdict. Two of the five are photoemission values that their authors think 0.3 and 0.4 eV too small, and two more junctions were left out since laboratories disagree. Its mean error was 0.58 eV in a value, more than the measured values' mean size of 0.34 eV, and 0.43 eV in a change between two junctions, which beats predicting no change (0.73 eV) only through one of the five. Two barriers calculated as 1.1 eV were measured as 0.16 and 0.30 eV, and one calculated as −0.54 eV as 0.15 eV. HSE06, which hadn't been chosen beforehand, did better on the same five, with 0.37 eV in a value and 0.16 eV in a change. The barrier for electrons did worse than predicting no change, with a mean error of 1.2 eV on six junctions, whose values were derived from valence offsets and gaps, or from tunnelling fits that their authors call underestimates (Kim et al., 2017 and 2019; Cho et al., 2021). Alloys and the gaps are unchecked.", "properties": {"barrier for holes": {"bar": "missed, with too few cases, an error in a change of 0.43 eV, against a bar of 0.35 and 0.73 for predicting no change, and an error in a value of 0.58 eV, against a bar of 0.17", "least_change_taken_as_resolved": "0.75 eV"}}, "failed": {"barrier for electrons": "an error in a change of 0.83 eV, against a bar of 0.13 and 0.27 for predicting no change"}}, "warnings": "An alloy is one small ordered cell, the interfaces are undoped, and the atoms don't vibrate. Whether a layer could be grown, or would relax its strain, separate or take another structure, is untested. Each bulk layer keeps a centre of inversion, so a ferroelectric is calculated unpolarised. The superlattice's free planes can polarise. In five junctions with a titanate, barring their moves in the plane changed the r²SCAN line-up by up to 0.05 eV. Relaxed in the DFT code's r²SCAN, eleven alloys' lattice constants lay from 0.1% below to 0.8% above the interpolated ones, so an alloy's strains can be out by that much. Two B cations in equal amounts are in rock-salt order, whose gap may be far from a random alloy's. The layers share an AO plane at one interface and a BO₂ plane at the other, and the barriers are the mean of the two. Those planes leave no charge even where the cations' valences differ, so any electron gas is left out.", "definitions": "The barrier for electrons is the second layer's conduction edge less the first's, and that for holes is the first's valence edge less the second's. Of the four methods, the last is the result, and the only one that the check against measurements speaks of. The substrate only sets the lattice in the plane. Strain is positive under tension, against a lattice that in an alloy is interpolated linearly between calculated ones.", "barriers_from_the_first_layer_into_the_second_eV": {"r²SCAN": {"electrons": -3.047, "holes": -0.046}, "HSE06": {"electrons": -3.017, "holes": 0.046}, "dielectric-dependent hybrid": {"electrons": -3.017, "holes": 0.158}, "that hybrid with spin–orbit coupling": {"electrons": -3.02, "holes": 0.157}}, "calculated_alignment": "staggered (type II)", "layers": [{"material": "LaGaO₃", "is_an_ordered_model_of_an_alloy": false, "strains_along_the_cell_vectors_in_the_plane_percent": [-2.38, -2.38], "principal_strains_in_the_plane_percent": [-2.38, -2.38], "strain_along_the_growth_percent": 2.22, "mean_bonds_A": {"Ga–O": 1.959}, "mean_B_O_B_angles_degrees": {"in the plane": 157.3, "across the plane": 169.1}, "electronic_permittivity_r2scan": 4.66, "share_of_exact_exchange": 0.215, "orbitals_of_the_edges_r2scan": {"valence": {"O 2p": 0.943, "Ga 3d": 0.006, "La 5p": 0.018, "La 5d": 0.021, "La 4f": 0.013}, "conduction": {"O 2s": 0.043, "O 2p": 0.05, "La 5d": 0.853, "La 4f": 0.054}}, "gap_eV": {"r²SCAN": 4.064, "HSE06": 4.998, "dielectric-dependent hybrid": 5.432, "that hybrid with spin–orbit coupling": 5.434}, "structure_before_relaxing_A": {"symbols": ["O", "O", "O", "O", "O", "O", "O", "O", "O", "O", "O", "O", "Ga", "Ga", "Ga", "Ga", "La", "La", "La", "La"], "cell": [[5.378, 0.0, 0.0], [0.0, 5.378, 0.0], [0.0, 0.0, 7.903303]], "positions": [[1.21005, 1.47895, -0.197605], [3.89905, 1.21005, 0.197605], [1.47895, 4.16795, -0.197605], [4.16795, 3.89905, 0.197605], [0.268869, 0.0, 1.975826], [2.420131, 2.689, 1.975826], [1.47895, 1.21005, 4.149257], [4.16795, 1.47895, 3.754046], [1.21005, 3.89905, 4.149257], [3.89905, 4.16795, 3.754046], [-0.268869, 0.0, 5.927477], [2.957869, 2.689, 5.927477], [0.0, 0.0, 0.0], [2.689, 2.689, 0.0], [0.0, 0.0, 3.951652], [2.689, 2.689, 3.951652], [2.689, 0.0, 1.975826], [0.0, 2.689, 1.975826], [2.689, 0.0, 5.927477], [0.0, 2.689, 5.927477]]}, "structure_after_relaxing_A": {"symbols": ["O", "O", "O", "O", "O", "O", "O", "O", "O", "O", "O", "O", "Ga", "Ga", "Ga", "Ga", "La", "La", "La", "La"], "cell": [[5.378, 0.0, 0.0], [0.0, 5.378, 0.0], [0.0, -0.084313, 7.962682]], "positions": [[1.092581, 1.513547, 7.830545], [3.781581, 1.09114, 0.132137], [1.596419, 4.202547, 7.830545], [4.285419, 3.78014, 0.132137], [0.189561, -0.021078, 1.990671], [2.499439, 2.667922, 1.990671], [1.596419, 1.048984, 4.113478], [4.285419, 1.555703, 3.849204], [1.092581, 3.737984, 4.113478], [3.781581, 4.244703, 3.849204], [5.188439, -0.063235, 5.972012], [2.878561, 2.625765, 5.972012], [0.0, 0.0, 0.0], [2.689, 2.689, -0.0], [0.0, -0.042156, 3.981341], [2.689, 2.646844, 3.981341], [2.682075, -0.021078, 1.990671], [0.006925, 2.667922, 1.990671], [2.695925, -0.063235, 5.972012], [-0.006925, 2.625765, 5.972012]]}}, {"material": "SrGeO₃", "is_an_ordered_model_of_an_alloy": false, "strains_along_the_cell_vectors_in_the_plane_percent": [0.0, 0.0], "principal_strains_in_the_plane_percent": [0.0, 0.0], "strain_along_the_growth_percent": -0.01, "mean_bonds_A": {"Ge–O": 1.902}, "mean_B_O_B_angles_degrees": {"in the plane": 178.7, "across the plane": 178.1}, "electronic_permittivity_r2scan": 4.28, "share_of_exact_exchange": 0.234, "orbitals_of_the_edges_r2scan": {"valence": {"O 2p": 1.0}, "conduction": {"O 2s": 0.234, "O 2p": 0.018, "Ge 4s": 0.746}}, "gap_eV": {"r²SCAN": 0.971, "HSE06": 2.027, "dielectric-dependent hybrid": 2.573, "that hybrid with spin–orbit coupling": 2.571}, "structure_before_relaxing_A": {"symbols": ["O", "O", "O", "O", "O", "O", "O", "O", "O", "O", "O", "O", "Ge", "Ge", "Ge", "Ge", "Sr", "Sr", "Sr", "Sr"], "cell": [[5.378, 0.0, 0.0], [0.0, 5.378, 0.0], [0.0, 0.0, 7.606]], "positions": [[1.21005, 1.47895, -0.190141], [3.89905, 1.21005, 0.190141], [1.47895, 4.16795, -0.190141], [4.16795, 3.89905, 0.190141], [0.268913, 0.0, 1.9015], [2.420087, 2.689, 1.9015], [1.21005, 1.47895, 3.993141], [3.89905, 1.21005, 3.612859], [1.47895, 4.16795, 3.993141], [4.16795, 3.89905, 3.612859], [-0.268913, 0.0, 5.7045], [2.957913, 2.689, 5.7045], [0.0, 0.0, 0.0], [2.689, 2.689, 0.0], [0.0, 0.0, 3.803], [2.689, 2.689, 3.803], [2.689, 0.0, 1.9015], [0.0, 2.689, 1.9015], [2.689, 0.0, 5.7045], [0.0, 2.689, 5.7045]]}, "structure_after_relaxing_A": {"symbols": ["O", "O", "O", "O", "O", "O", "O", "O", "O", "O", "O", "O", "Ge", "Ge", "Ge", "Ge", "Sr", "Sr", "Sr", "Sr"], "cell": [[5.378, 0.0, 0.0], [0.0, 5.378, 0.0], [0.0, 0.0, 7.605393]], "positions": [[1.344279, 1.344725, 7.583852], [4.033279, 1.344275, 0.021541], [1.344721, 4.033725, 7.583852], [4.033721, 4.033275, 0.021541], [0.03072, 0.0, 1.901348], [2.65828, 2.689, 1.901348], [1.344279, 1.344725, 3.824237], [4.033279, 1.344275, 3.781156], [1.344721, 4.033725, 3.824237], [4.033721, 4.033275, 3.781156], [5.34728, -0.0, 5.704045], [2.71972, 2.689, 5.704045], [-0.0, 0.0, 0.0], [2.689, 2.689, 0.0], [0.0, 0.0, 3.802696], [2.689, 2.689, 3.802696], [2.6895, -5.5e-05, 1.901348], [-0.0005, 2.688945, 1.901348], [2.6885, 5.5e-05, 5.704045], [0.0005, 2.689055, 5.704045]]}}], "superlattice": {"thicknesses_A": {"LaGaO₃": 21.9, "SrGeO₃": 24.7}, "atoms_held": [1, 3, 6, 8, 11, 14, 17, 20, 23, 26, 29, 31, 34, 36, 39, 42, 45, 48, 51, 53, 56, 59, 63, 66, 70, 73, 76, 79, 82, 85, 89, 92, 95, 98, 102, 105, 108, 111, 115, 118], "structure_before_relaxing_A": {"symbols": ["O", "O", "O", "O", "O", "O", "O", "O", "O", "O", "O", "O", "O", "O", "O", "O", "O", "O", "O", "O", "O", "O", "O", "O", "O", "O", "O", "O", "O", "O", "O", "O", "O", "Ga", "Ga", "Ga", "Ga", "Ga", "Ga", "Ga", "Ga", "Ga", "Ga", "Ga", "La", "La", "La", "La", "La", "La", "La", "La", "La", "La", "La", "O", "O", "O", "O", "O", "O", "O", "O", "O", "O", "O", "O", "O", "O", "O", "O", "O", "O", "O", "O", "O", "O", "O", "O", "O", "O", "O", "O", "O", "O", "O", "O", "O", "O", "O", "O", "O", "O", "O", "Ge", "Ge", "Ge", "Ge", "Ge", "Ge", "Ge", "Ge", "Ge", "Ge", "Ge", "Ge", "Ge", "Sr", "Sr", "Sr", "Sr", "Sr", "Sr", "Sr", "Sr", "Sr", "Sr", "Sr", "Sr", "Sr"], "cell": [[5.378, 0.0, 0.0], [0.0, 5.378, 0.0], [0.0, -0.231861, 46.614903]], "positions": [[1.092581, 1.365999, 46.482766], [1.092581, 1.513547, 7.830545], [1.092581, 1.429234, 15.793227], [3.781581, 1.006827, 8.094819], [3.781581, 0.922514, 16.057501], [1.596419, 4.054999, 46.482766], [1.596419, 4.202547, 7.830545], [1.596419, 4.118234, 15.793227], [4.285419, 3.695827, 8.094819], [4.285419, 3.611514, 16.057501], [0.189561, 5.356922, 1.990671], [0.189561, 5.272609, 9.953353], [0.189561, 5.188296, 17.916035], [2.499439, 2.667922, 1.990671], [2.499439, 2.583609, 9.953353], [2.499439, 2.499296, 17.916035], [1.596419, 1.048984, 4.113478], [1.596419, 0.964671, 12.07616], [1.596419, 0.880358, 20.038842], [4.285419, 1.555703, 3.849204], [4.285419, 1.47139, 11.811886], [4.285419, 1.387077, 19.774568], [1.092581, 3.737984, 4.113478], [1.092581, 3.653671, 12.07616], [1.092581, 3.569358, 20.038842], [3.781581, 4.244703, 3.849204], [3.781581, 4.16039, 11.811886], [3.781581, 4.076077, 19.774568], [5.188439, 5.314765, 5.972012], [5.188439, 5.230452, 13.934694], [2.878561, 2.625765, 5.972012], [2.878561, 2.541452, 13.934694], [2.878561, 2.457139, 21.897376], [-0.0, -0.0, -0.0], [-0.0, 5.293687, 7.962682], [-0.0, 5.209374, 15.925364], [2.689, 2.604687, 7.962682], [2.689, 2.520374, 15.925364], [-0.0, 5.335844, 3.981341], [-0.0, 5.251531, 11.944023], [-0.0, 5.167218, 19.906705], [2.689, 2.646844, 3.981341], [2.689, 2.562531, 11.944023], [2.689, 2.478218, 19.906705], [2.682075, 5.356922, 1.990671], [2.682075, 5.272609, 9.953353], [2.682075, 5.188296, 17.916035], [0.006925, 2.667922, 1.990671], [0.006925, 2.583609, 9.953353], [0.006925, 2.499296, 17.916035], [2.695925, 5.314765, 5.972012], [2.695925, 5.230452, 13.934694], [5.371075, 2.625765, 5.972012], [5.371075, 2.541452, 13.934694], [5.371075, 2.457139, 21.897376], [1.344279, 1.112864, 23.777183], [1.344279, 1.112864, 31.382576], [1.344279, 1.112864, 38.987969], [4.033279, 1.112414, 23.820265], [4.033279, 1.112414, 31.425658], [4.033279, 1.112414, 39.031051], [4.033279, 1.344275, 0.021541], [1.344721, 3.801864, 23.777183], [1.344721, 3.801864, 31.382576], [1.344721, 3.801864, 38.987969], [4.033721, 3.801414, 23.820265], [4.033721, 3.801414, 31.425658], [4.033721, 3.801414, 39.031051], [4.033721, 4.033275, 0.021541], [0.03072, 5.146139, 25.700072], [0.03072, 5.146139, 33.305465], [0.03072, 5.146139, 40.910858], [2.65828, 2.457139, 25.700072], [2.65828, 2.457139, 33.305465], [2.65828, 2.457139, 40.910858], [1.344279, 1.112864, 27.622961], [1.344279, 1.112864, 35.228354], [1.344279, 1.112864, 42.833747], [4.033279, 1.112414, 27.57988], [4.033279, 1.112414, 35.185273], [4.033279, 1.112414, 42.790666], [1.344721, 3.801864, 27.622961], [1.344721, 3.801864, 35.228354], [1.344721, 3.801864, 42.833747], [4.033721, 3.801414, 27.57988], [4.033721, 3.801414, 35.185273], [4.033721, 3.801414, 42.790666], [5.34728, 5.146139, 21.897376], [5.34728, 5.146139, 29.502769], [5.34728, 5.146139, 37.108162], [5.34728, 5.146139, 44.713555], [2.71972, 2.457139, 29.502769], [2.71972, 2.457139, 37.108162], [2.71972, 2.457139, 44.713555], [-0.0, 5.146139, 23.798724], [-0.0, 5.146139, 31.404117], [-0.0, 5.146139, 39.00951], [2.689, 2.457139, 23.798724], [2.689, 2.457139, 31.404117], [2.689, 2.457139, 39.00951], [2.689, 2.689, 0.0], [-0.0, 5.146139, 27.60142], [-0.0, 5.146139, 35.206813], [-0.0, 5.146139, 42.812206], [2.689, 2.457139, 27.60142], [2.689, 2.457139, 35.206813], [2.689, 2.457139, 42.812206], [2.6895, 5.146084, 25.700072], [2.6895, 5.146084, 33.305465], [2.6895, 5.146084, 40.910858], [5.3775, 2.457084, 25.700072], [5.3775, 2.457084, 33.305465], [5.3775, 2.457084, 40.910858], [2.6885, 5.146194, 21.897376], [2.6885, 5.146194, 29.502769], [2.6885, 5.146194, 37.108162], [2.6885, 5.146194, 44.713555], [0.0005, 2.457194, 29.502769], [0.0005, 2.457194, 37.108162], [0.0005, 2.457194, 44.713555]]}, "structure_after_relaxing_A": {"symbols": ["O", "O", "O", "O", "O", "O", "O", "O", "O", "O", "O", "O", "O", "O", "O", "O", "O", "O", "O", "O", "O", "O", "O", "O", "O", "O", "O", "O", "O", "O", "O", "O", "O", "Ga", "Ga", "Ga", "Ga", "Ga", "Ga", "Ga", "Ga", "Ga", "Ga", "Ga", "La", "La", "La", "La", "La", "La", "La", "La", "La", "La", "La", "O", "O", "O", "O", "O", "O", "O", "O", "O", "O", "O", "O", "O", "O", "O", "O", "O", "O", "O", "O", "O", "O", "O", "O", "O", "O", "O", "O", "O", "O", "O", "O", "O", "O", "O", "O", "O", "O", "O", "Ge", "Ge", "Ge", "Ge", "Ge", "Ge", "Ge", "Ge", "Ge", "Ge", "Ge", "Ge", "Ge", "Sr", "Sr", "Sr", "Sr", "Sr", "Sr", "Sr", "Sr", "Sr", "Sr", "Sr", "Sr", "Sr"], "cell": [[5.378, 0.0, 0.0], [0.0, 5.378, 0.0], [0.0, -0.231861, 46.614903]], "positions": [[1.212688, 1.292609, 46.668246], [1.092581, 1.513547, 7.830545], [1.087208, 1.43392, 15.801464], [3.781581, 1.006827, 8.094819], [3.766865, 0.908377, 16.046325], [1.541562, 3.917407, 46.669463], [1.596419, 4.202547, 7.830545], [1.603628, 4.125271, 15.800449], [4.285419, 3.695827, 8.094819], [4.302456, 3.594446, 16.029323], [0.110179, 5.342381, 1.998575], [0.189561, 5.272609, 9.953353], [0.145007, 5.189821, 17.899162], [2.578391, 2.660089, 1.977055], [2.499439, 2.583609, 9.953353], [2.538917, 2.523894, 17.898816], [1.599461, 1.048436, 4.081429], [1.596419, 0.964671, 12.07616], [1.551904, 0.934637, 19.933329], [4.295245, 1.568846, 3.889636], [4.285419, 1.47139, 11.811886], [4.262215, 1.377327, 19.827095], [1.091156, 3.73153, 4.082125], [1.092581, 3.653671, 12.07616], [1.095635, 3.587983, 19.987065], [3.763155, 4.253995, 3.890911], [3.781581, 4.16039, 11.811886], [3.825857, 4.039111, 19.788895], [5.20885, 5.310268, 5.972426], [5.188439, 5.230452, 13.934694], [2.858625, 2.620343, 5.978525], [2.878561, 2.541452, 13.934694], [2.783299, 2.468092, 21.947942], [0.006169, -0.015689, 0.006318], [0.0, 5.293687, 7.962682], [-0.00506, 5.206808, 15.920432], [2.689, 2.604687, 7.962682], [2.693392, 2.520603, 15.920304], [-0.008837, 5.335264, 3.983436], [0.0, 5.251531, 11.944023], [0.00571, 5.17475, 19.881967], [2.696118, 2.6469, 3.999185], [2.689, 2.562531, 11.944023], [2.677861, 2.486582, 19.88168], [2.676976, 5.35729, 1.997461], [2.682075, 5.272609, 9.953353], [2.679128, 5.181236, 17.921607], [0.00316, 2.66843, 1.997764], [0.006925, 2.583609, 9.953353], [0.006555, 2.490664, 17.912708], [2.693744, 5.32318, 5.977468], [2.695925, 5.230452, 13.934694], [5.373087, 2.633305, 5.977779], [5.371075, 2.541452, 13.934694], [5.373844, 2.461104, 21.819086], [1.2345, 1.236078, 23.735963], [1.344279, 1.112864, 31.382576], [1.326816, 1.126905, 38.978976], [3.946026, 1.033992, 23.863437], [4.033279, 1.112414, 31.425658], [4.018146, 1.093547, 39.032098], [3.851095, 1.212319, 0.173055], [1.427154, 3.892787, 23.739971], [1.344721, 3.801864, 31.382576], [1.360665, 3.818011, 38.978748], [4.150214, 3.697297, 23.834905], [4.033721, 3.801414, 31.425658], [4.051185, 3.784282, 39.031893], [4.148725, 3.834171, 0.174921], [0.064087, 5.147697, 25.705549], [0.03072, 5.146139, 33.305465], [0.044619, 5.142184, 40.913704], [2.629557, 2.470419, 25.706102], [2.65828, 2.457139, 33.305465], [2.644422, 2.453731, 40.899448], [1.375335, 1.085103, 27.636663], [1.344279, 1.112864, 35.228354], [1.386711, 1.076693, 42.84491], [4.061358, 1.141849, 27.569286], [4.033279, 1.112414, 35.185273], [4.067479, 1.151151, 42.769484], [1.316501, 3.775031, 27.644103], [1.344721, 3.801864, 35.228354], [1.31518, 3.754843, 42.845606], [4.006056, 3.832738, 27.572446], [4.033721, 3.801414, 35.185273], [3.990483, 3.829055, 42.770237], [5.302379, 5.174181, 21.94848], [5.339354, 5.149423, 29.504031], [5.34728, 5.146139, 37.108162], [5.318955, 5.135331, 44.676987], [2.728893, 2.456732, 29.503927], [2.71972, 2.457139, 37.108162], [2.756027, 2.44413, 44.726192], [-0.006778, 5.154514, 23.804433], [0.0, 5.146139, 31.404117], [0.001429, 5.144407, 39.010368], [2.696635, 2.465581, 23.80468], [2.689, 2.457139, 31.404117], [2.687741, 2.455494, 39.010497], [2.679828, 2.674355, 0.021074], [0.003423, 5.14754, 27.608171], [0.0, 5.146139, 35.206813], [-0.003541, 5.140853, 42.81729], [2.687333, 2.459341, 27.60815], [2.689, 2.457139, 35.206813], [2.692898, 2.451645, 42.805766], [2.689222, 5.145328, 25.714511], [2.6895, 5.146084, 33.305465], [2.688714, 5.143752, 40.907437], [5.379783, 2.456492, 25.721696], [5.3775, 2.457084, 33.305465], [5.378734, 2.454833, 40.907353], [2.68308, 5.153261, 21.828576], [2.69001, 5.145725, 29.511088], [2.6885, 5.146194, 37.108162], [2.687706, 5.14303, 44.698751], [-0.000405, 2.456396, 29.511858], [0.0005, 2.457194, 37.108162], [0.00344, 2.45399, 44.698565]]}}, "run_times": ["r²SCAN relaxation of a strained layer in the DFT code, 4 runs (20 atoms): 30 to 92 s each on 16 vCPUs (AMD EPYC, Intel Xeon).", "r²SCAN bands and permittivity of a strained layer in the DFT code, 2 runs (20 atoms): 44 to 53 s each on 16 vCPUs (AMD EPYC).", "r²SCAN, HSE06, dielectric-dependent hybrid and spin–orbit levels of a strained layer in the DFT code, 2 runs (20 atoms): 86 to 214 s each on 16 vCPUs (AMD EPYC, Intel Xeon).", "r²SCAN relaxation of the superlattice (120 atoms): 309 s on 16 vCPUs (Intel Xeon)."]}